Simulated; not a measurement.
{"formula": "Rb2PuO2Br4", "space_group": "C2/m", "property": "magnetic ground state among collinear orders", "method": {"name": "r²SCAN+rVV10", "program": "dft", "known_error": "On compounds of Ce, Yb and the actinides in our tests, it told rightly whether a magnet has a net moment or is an antiferromagnet in 29 of 41, and gave moments to 30 of 43 that have no magnetic order."}, "notes": ["The moments are spins alone, and a site's is that within a sphere whose radius is about 0.4 of its atom's shortest bond.", "The values with spin–orbit coupling rest on a further run, with no atom moved and the spins started along c. All the others leave it out. A small change in an actinide's spin doesn't show that the coupling matters little.", "A partly filled 5f shell has several states in r²SCAN, and a calculation can end in one that is up to 0.1 eV per atom above the lowest, with another gap and another ranking of the magnetic orders.", "The moments on plutonium are the spins alone, without the orbital moment, which opposes the spin and is usually as large or larger. The real moments on plutonium, and their order, may be quite different, or they may vanish.", "r²SCAN puts the filled 5f levels of plutonium too high and the empty ones too low, so the real gap may be much wider than r²SCAN's, as it was by 1.5 to 2 eV in our tests of three dioxides."], "caution": "Some of these results are doubtful; see the notes after them.", "values": {"magnetic_order": "ferromagnetic", "kind_of_order_is_decided_in_this_method": false, "net_moment_μB_per_formula_unit": 2.0, "magnetisation_T": 0.087, "site_moments_μB": {"Pu": 1.62, "O": -0.1}, "with_spin_orbit": {"sizes_of_spin_moments_μB": {"Pu": 1.49}, "net_spin_moment_μB_per_formula_unit": 1.87}, "without_it_on_the_same_k_points": {"sizes_of_spin_moments_μB": {"Pu": 1.62}, "net_spin_moment_μB_per_formula_unit": 2.0}, "list_of_orders": [{"order": "spins opposed in half of the Pu–Pu pairs at 5.79 Å and all at 7.08 Å", "energy_meV_per_magnetic_atom": -21}, {"order": "spins opposed in all of the Pu–Pu pairs at 5.79 Å and 3/4 at 7.08 Å", "energy_meV_per_magnetic_atom": -21}, {"order": "spins opposed in none of the Pu–Pu pairs at 5.79 Å and all at 7.08 Å", "energy_meV_per_magnetic_atom": -21}, {"order": "spins opposed in all of the Pu–Pu pairs at 5.79 Å and all at 7.08 Å", "energy_meV_per_magnetic_atom": -21}, {"order": "parallel spins", "energy_meV_per_magnetic_atom": 0}]}, "structure": {"cell": {"a": 11.826, "b": 7.896, "c": 5.77, "beta": 89.28}, "sites": [["Rb", "4i", 0.3513, 0, 0.2605], ["Pu", "2a", 0, 0, 0], ["O", "4i", 0.1114, 0, 0.8016], ["Br", "8j", 0.1146, 0.258, 0.2423]], "relaxed_in": "r²SCAN+rVV10", "starting_structure": "a calculated one, made by putting other elements into a structure from the Materials Project or the Crystallography Open Database and relaxing it with the learned potential PET-OMat"}, "ground_state": {"method": "r²SCAN+rVV10", "program": "dft", "energy_above_hull_meV_per_atom": 77}, "notes_on_the_results": {"notes": ["By their coarse meshes of k-points, the list's energies can be several meV off.", "The magnetic order is undecided, since the lowest states are too close to rank with confidence. One of them has opposed spins and no net moment, and the values are for another.", "This is the lowest state found from 13 collinear starts. The list's distances and energies, per Pu, are from rougher runs with fewer k-points, on the structure to which parallel spins first relaxed. With the two compared states relaxed and with the full k-points, the best other state (spins opposed in none of the pairs at 5.79 Å and all at 7.08 Å) lies 0.1 meV per Pu higher. The list leaves out further states, from −21 up.", "The rougher runs and the final ones disagree by far more than their k-points explain, so they probably reached different fillings of the orbitals. So the differences from parallel spins in the list aren't couplings of the spins, and the order is in doubt."]}}